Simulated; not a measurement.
{"formula": "Fe2GaO4", "space_group": "C2/c", "property": "band gap", "method": {"name": "HSE06, without phonons or spin–orbit coupling", "program": "dft", "known_error": "In our tests on 44 magnetic insulators of 3d metals, HSE06 missed the measured gap, mostly an edge of absorption, by 0.7 eV on average, and was usually too wide."}, "notes": ["Whether the gap is direct is judged in the zone of the magnetic cell, which is twice as large as the crystal's primitive cell and folds its bands.", "The remaining notes are on the crystal's structure and ground state.", "r²SCAN+U can choose the wrong magnetic order, or give one to a crystal that really has none.", "With a U, an order of the d orbitals can distort a crystal far more than it really does."], "values": {"band_gap_eV": 1.07, "gap_type": "indirect", "least_direct_gap_eV": 1.15, "sizes_of_the_largest_moments_within_atomic_spheres_μB": {"Fe": 4.03, "O": 0.2}}, "structure": {"cell": {"a": 8.363, "b": 8.454, "c": 5.87, "beta": 134.17}, "sites": [["Fe", "4a", 0, 0, 0], ["Fe", "4c", 0.25, 0.25, 0], ["Ga", "4e", 0, 0.3821, 0.25], ["O", "8f", 0.0007, 0.2532, 0.5115], ["O", "8f", 0.2478, 0.0099, 0.0019]], "relaxed_in": "r²SCAN+U (U = 2.5 eV on Fe)", "starting_structure": "a calculated one from the Open Quantum Materials Database"}, "ground_state": {"method": "r²SCAN+U", "program": "dft", "energy_above_hull_meV_per_atom": 15, "band_gap_eV": 0.69, "magnetic_order": "antiferromagnetic"}, "notes_on_the_results": {"notes": ["The remaining notes are on the crystal's structure and ground state.", "The crystal's structure is within 0.1 Å of space group Imma.", "The crystal's relaxation began in space group Fd-3m with 14 atoms in the primitive cell, and didn't keep that symmetry."]}, "run_times": {"this_property": ["HSE06 single point with band energies, 2 runs (28 atoms, 30 k-points, bands at 4 k-points, spin-polarised): 87 s to 1.8 min each on 16 vCPUs (AMD EPYC).", "PBEsol+U single point, 2 runs (28 atoms, 8 k-points, spin-polarised): 16 to 18 s each on 4 vCPUs (AMD EPYC).", "PBEsol+U search for the lowest filling of the orbitals (28 atoms, 8 k-points, spin-polarised, light settings): 58 s on 4 vCPUs (AMD EPYC).", "Together these used 58 vCPU-minutes."]}}